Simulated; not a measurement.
{"formula": "MgRuO4", "space_group": "P2/c", "property": "relaxed structure and formation energy", "method": {"name": "r²SCAN", "program": "dft", "known_error": "On oxides and halides in our tests, it missed measured formation enthalpies by 0.07 eV per atom and volumes by 1% on average. Its competing phases and elements may have used any of our builds. Put on one zero, their energies agreed within 0.13 meV per atom in nine of ten, but about one magnetic run in fifty ended in another state."}, "notes": ["A learned potential took the relaxation's first steps, and DFT finished it. No distortion of lower symmetry was looked for, except any that an order of spins or orbitals brings, so the crystal may be unstable against one.", "The hull is built from a list of measured and predicted phases of these elements, in the same method. Most of those were relaxed by a learned potential and then loosely by DFT, which in a few left the potential's cell as it was.", "In our tests the cohesive energies of 22 transition metals missed by 0.4 eV per atom on average, and a compound carries its elements' errors in proportion.", "A label such as O1 counts that element's sites, in the structure's order.", "The formation energy is relative to hcp Mg, hcp Ru and O₂ molecules.", "Our list of phases has no other structure of this formula, so none was compared.", "Its gap is called direct or indirect in the zone of the magnetic cell, which is 4 times as large as the crystal's primitive cell and folds its bands.", "The calculation leaves out spin–orbit coupling, which is strong on Ru, and can change or remove the moments, and with them the order and any gap.", "r²SCAN can choose the wrong magnetic order, or give one to a crystal that really has none."], "caution": "Some of these results are doubtful; see the notes after them.", "structure": {"cell": {"a": 4.637, "b": 5.502, "c": 5.048, "beta": 92.88}, "sites": [["Mg", "2e", 0, 0.1655, 0.25], ["Ru", "2f", 0.5, 0.6623, 0.25], ["O", "4g", 0.236, 0.1328, 0.6066], ["O", "4g", 0.2881, 0.3834, 0.0701]], "relaxed_in": "r²SCAN", "before_relaxation": {"source": "a calculated one from the Open Quantum Materials Database", "space_group": "P2/c", "cell": {"a": 4.496, "b": 5.639, "c": 5.061, "beta": 91.86}, "sites": [["Mg", "2e", 0, 0.1616, 0.25], ["Ru", "2f", 0.5, 0.6604, 0.25], ["O", "4g", 0.2352, 0.1239, 0.6055], ["O", "4g", 0.2809, 0.3927, 0.0655]]}}, "values": {"formation_energy_eV_per_atom": -1.602, "energy_above_hull_meV_per_atom": 43, "cohesive_energy_eV_per_atom": 4.83, "band_gap_eV": 0.21, "gap_is_direct": false, "least_direct_gap_eV": 0.24, "density_g_per_cm3": 4.89, "volume_Å3_per_atom": 10.72, "magnetic_order": "antiferromagnetic", "kind_of_order_is_decided_in_this_method": true, "net_moment_μB_per_formula_unit": 0.0, "dimensions_of_bonding": 3, "is_polar": false, "nearest_neighbours_Å": {"Ru–O": 1.79, "Mg–O": 2.04}, "neighbours": {"Mg": "6 O (2 at 2.04, 2 at 2.07 and 2 at 2.12 Å) [MgO₆ octahedron, angles 79 to 108°]", "Ru": "6 O (2 at 1.79, 2 at 1.95 and 2 at 2.01 Å) [RuO₆ octahedron, uneven bonds, angles 77 to 102°]", "O1": "1 Ru at 1.79 Å and 2 Mg at 2.07 and 2.12 Å", "O2": "2 Ru at 1.95 and 2.01 Å and 1 Mg at 2.04 Å"}, "shortest_distances_of_other_pairs_Å": {"Ru–Ru": 3.09, "Mg–Mg": 3.11, "Mg–Ru": 3.47}, "lowest_mixture_of_other_formulas": [{"formula": "MgRu2O6", "space_group": "P4_2/mnm", "share_of_atoms": 0.75, "formation_energy_eV_per_atom": -1.529, "structure_is_from": "OQMD"}, {"formula": "MgO", "space_group": "Fm-3m", "share_of_atoms": 0.167, "formation_energy_eV_per_atom": -2.973, "structure_is_from": "the Materials Project"}, {"formula": "O2", "space_group": "C2/m", "share_of_atoms": 0.083, "formation_energy_eV_per_atom": -0.028, "structure_is_from": "the Materials Project"}], "energy_above_that_mixture_meV_per_atom": 43}, "notes_on_the_results": {"notes": ["Through its 6 O, Mg shares edges with 2 Mg, and corners with 8 Ru. Through its 6 O, Ru shares edges with 2 Ru, and corners with 8 Mg.", "In its magnetic order, a distortion shifts atoms by up to 0.07 Å, which is averaged out in the structure that is given. Before that averaging, Ru has 6 O at 1.79 to 2.09 Å.", "Without a U, the gap in r²SCAN of a compound with moments on an open d shell can be several times too narrow."]}, "run_times": {"relaxation_and_ground_state": ["The learned potential PET-MAD, first guess at the structure, which DFT may not use (12 atoms): 12 s on 4 vCPUs (AMD EPYC).", "r²SCAN single point, 3 runs (12 atoms): from 6 s (72 k-points, spin-polarised) to 53 s (660 k-points, spin-polarised) on 4 vCPUs, summing to 71 s.", "r²SCAN single point, 22 runs (spin-polarised): from 6 s (12 atoms, 224 k-points, light settings) to 26 s (48 atoms, 80 k-points) on 16 vCPUs (AMD EPYC), summing to 4.3 min.", "r²SCAN relaxation, 2 runs (12 atoms, 300 k-points, 8 steps): 16 s and 39 s (spin-polarised) on 4 vCPUs (AMD EPYC 9R45).", "r²SCAN relaxation, 3 runs (spin-polarised): from 24 s to 31 s (both of those: 24 atoms, 80 k-points, 8 steps) on 16 vCPUs (AMD EPYC), summing to 83 s.", "r²SCAN relaxation (48 atoms, 40 k-points, spin-polarised, 11 steps): 7 s on one H100 GPU.", "r²SCAN single point with band energies, 3 runs (48 atoms, 80 k-points, spin-polarised): from 38 s (bands at 27 k-points) to 84 s (bands at 101 k-points) on 16 vCPUs (AMD EPYC), summing to 2.8 min.", "Together these used 2.4 vCPU-hours and 7 s of an H100."]}}